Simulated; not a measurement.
{"formula": "La6PtZn5", "space_group": "Cmmm", "property": "plasma frequency and Fermi velocity", "method": {"name": "r²SCAN", "program": "The DFT code and BoltzTraP2 26.3.1", "known_error": "In our tests on 28 metals, its plasma frequencies missed the measured ones by 13% in the median and were mostly too high, most of all in the magnets Fe and FeSn, at 1.7 and 2.6 times the measured."}, "notes": ["BoltzTraP2 interpolated the bands from 5616 irreducible k-points. The sums over the Fermi surface are at 300 K, without spin–orbit coupling. The plasma frequency is Drude's, unscreened. All electrons are taken to have one mean free path λ, which isn't calculated. Correlations that make electrons heavier are left out."], "values": {"plasma_frequency_eV": 3.14, "rms_fermi_velocity_1e5_m_per_s": 3.61, "resistivity_times_mean_free_path_1e-16_ohm_m2": 21.1, "lowest_plasma_frequency_eV": 3.04, "highest_plasma_frequency_eV": 3.18, "resistivity_times_mean_free_path_along_best_axis_1e-16_ohm_m2": 20.6, "resistivity_times_mean_free_path_along_worst_axis_1e-16_ohm_m2": 21.4}, "structure": {"cell": {"a": 5.283, "b": 15.905, "c": 7.448}, "sites": [["La", "4k", 0, 0, 0.2405], ["La", "8n", 0, 0.3394, 0.2473], ["Pt", "2b", 0.5, 0, 0], ["Zn", "2c", 0.5, 0, 0.5], ["Zn", "4i", 0, 0.1791, 0], ["Zn", "4j", 0, 0.174, 0.5]], "relaxed_in": "r²SCAN", "starting_structure": "a calculated one from the Alexandria database"}, "ground_state": {"method": "r²SCAN", "program": "dft", "energy_above_hull_meV_per_atom": 26, "magnetic_order": "none"}, "notes_on_the_results": {"notes": ["The plasma frequency is 3.18 eV along a, 3.18 along b and 3.04 along c, with a root mean square of 3.14. On their own k-mesh, these sums have 0.75 states per eV and atom at the Fermi level.", "The resistivity times λ is 20.6 × 10⁻¹⁶ Ω m² along a, 21.3 along c and 21.4 along b, with a harmonic mean of 21.1."]}, "run_times": {"this_property": ["r²SCAN single point with band energies, 15 runs (12 atoms, 144 k-points): from 16 s (bands at 60 k-points) to 96 s (bands at 1,404 k-points) on 16 vCPUs (AMD EPYC), summing to 12 min.", "BoltzTraP2, band interpolation and Boltzmann transport, 5 runs (12 atoms, 8 bands): from 3 s (60 irreducible k-points) to 31 s (2,096 irreducible k-points) on 4 vCPUs (AMD EPYC), summing to 50 s.", "BoltzTraP2, band interpolation and Boltzmann transport (12 atoms, 8 bands, 5,616 irreducible k-points): 1.9 min on 32 vCPUs (AMD EPYC).", "Together these used 4.1 vCPU-hours."]}}